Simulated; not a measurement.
{"series": "Ru(cymene)(chd)* + O* → Ru(cyclo[C(CH(CH2)(CH3))CHCHC(CH3)CHCH])(chd)* + OH* (cymene is p-cymene, C10H14) (chd is 1,3-cyclohexadiene, C6H8) on Ru(10-15)", "what_changes": "the layer that covers the face", "about": "These values are gathered from the members' own records, and the series may have further members that aren't given here. A pair of members is compared in the methods that have both. The methods disagree on it if two put it in opposite orders, each by more than any stated margin, and it's otherwise too close to tell if one is within that margin. Signs are counted likewise. A percentage is null where the mean size is within the margin. Agreement between methods doesn't show that they're right.", "quantities": [{"quantity": "the top above the reactants, in eV", "methods_and_checks": ["Plane-wave PAW DFT. rev-vdW-DF2 made the structures and vibrations, from starts that learned potentials proposed, and r²SCAN+rVV10, optB88-vdW and RPBE are single points on those structures. optB88-vdW is close kin to rev-vdW-DF2, so their agreement shows little. RPBE has no dispersion, so it binds large fragments too weakly, to the slab and to each other. A star marks what is adsorbed. Energies are electronic, with no zero-point energy unless they say so. PET-MAD ran with D3 dispersion. A covered cell keeps its whole layer, and no barrier to getting through that is counted. Against 15 barriers of small molecules on Ru, Rh, Ir and NiAl, derived from measurements (three are those of functionals that match molecular beams, one of them RPBE), the mean absolute error was 0.41 eV (46% of the mean size) in rev-vdW-DF2, 0.50 (55%) in r²SCAN+rVV10, 0.35 (39%) in optB88-vdW and 0.16 (18%) in RPBE. On average rev-vdW-DF2 put the 7 from the gas 0.56 eV (77%) too low, the 5 splittings on the surface 0.29 eV (31%) too low and the 3 recombinations 0.28 eV (22%) too high. In rev-vdW-DF2, 29 differences between them of over 0.2 eV (0.87 on average) were 58% off, and 86% had the right sign. So rev-vdW-DF2 missed our pass mark (0.2 eV and 25%, with differences under 50% off and 85% right in sign). RPBE met it. Trends between faces are barely tested. No measured case had a halogen, a precursor or a large ligand, or was on Mo or a silicide. That check is of clean faces. Among spectators only two values were checked, water's binding among O on Ru and CO's barrier to burning among O on Rh (with 0.44 of a layer, against the measured 0.5), and the mean absolute error was 0.18 eV (20% of the mean size) in rev-vdW-DF2, 0.33 (37%) in r²SCAN+rVV10, 0.18 (21%) in optB88-vdW and 0.27 (30%) in RPBE. These are too few for a pass."], "members": [{"member": "none", "r²SCAN+rVV10": 2.07, "optB88-vdW": 2.09, "RPBE": 2.3}, {"member": "O*, 10 in the cell, or 5.9 a nm²", "note": "Its own record lists doubts. ", "rev-vdW-DF2": 1.73, "r²SCAN+rVV10": 1.67, "optB88-vdW": 1.72, "RPBE": 1.86}]}]}